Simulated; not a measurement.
{"formula": "LaZrAl4", "space_group": "F-43m", "property": "plasma frequency and Fermi velocity", "method": {"name": "r²SCAN", "program": "The DFT code and BoltzTraP2 26.3.1", "known_error": "In our tests on 28 metals, its plasma frequencies missed the measured ones by 13% in the median and were mostly too high, most of all in the magnets Fe and FeSn, at 1.7 and 2.6 times the measured."}, "notes": ["BoltzTraP2 interpolated the bands from 72 irreducible k-points. The sums over the Fermi surface are at 300 K, without spin–orbit coupling. The plasma frequency is Drude's, unscreened. All electrons are taken to have one mean free path λ, which isn't calculated. Correlations that make electrons heavier are left out."], "values": {"plasma_frequency_eV": 2.68, "rms_fermi_velocity_1e5_m_per_s": 4.23, "resistivity_times_mean_free_path_1e-16_ohm_m2": 29.7}, "structure": {"cell": {"a": 7.842}, "sites": [["La", "4a", 0, 0, 0], ["Zr", "4c", 0.25, 0.25, 0.25], ["Al", "16e", 0.6247, 0.6247, 0.6247]], "relaxed_in": "r²SCAN", "starting_structure": "a calculated one from the Alexandria database"}, "ground_state": {"method": "r²SCAN", "program": "dft", "energy_above_hull_meV_per_atom": 119, "magnetic_order": "none"}, "notes_on_the_results": {"notes": ["On their own k-mesh, these sums have 0.31 states per eV and atom at the Fermi level."]}, "run_times": {"this_property": ["r²SCAN single point with band energies, 2 runs (6 atoms, 7×7×7 k-mesh): 6 s (bands at 35 k-points) and 6 s (bands at 72 k-points) on 4 vCPUs (AMD EPYC).", "r²SCAN single point with band energies (6 atoms, 7×7×7 k-mesh, bands at 320 k-points): 12 s on 16 vCPUs (Intel Xeon).", "BoltzTraP2, band interpolation and Boltzmann transport, 2 runs (6 atoms, 5 bands): 3 s (72 irreducible k-points) and 4 s (35 irreducible k-points) on 4 vCPUs (AMD EPYC).", "Together these used 4.5 vCPU-minutes."]}}